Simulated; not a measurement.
{"step": "CH3NH2* → CH3NH* + H*", "face": "θ-CuAl₂(101)", "about": "Part of a network of reactions for the thermal atomic layer deposition of CuAl2 on itself. The slab was cut from the crystal at rev-vdW-DF2's lattice (a = 6.044, c = 4.870 Å), and is 6.3 Å thick, with its lowest 42% of atoms held and Al and Cu outermost. In rev-vdW-DF2 its surface energy is 20% above that of the lowest face that was tried, (001), at chemical potentials midway between those of the film's equilibria with its two neighbouring solids. In rev-vdW-DF2's tests of this slab with Cl, CO and an adatom, a finer k-mesh than the energies' moved an energy of adsorption by up to 0.03 eV (2.5%), a wider cell (where the site was the same) by 0.01 eV (1.1%), and more held layers by 0.11 eV (10.4%), where the percentages are of those energies' mean size. By rev-vdW-DF2's static energies this ending would take up more Al even at the film's Al-poor limit, so a lone fragment here binds to a face that would probably be partly covered. The film is taken to be this form of the crystal, though it may grow in another, or be amorphous.", "method": "Plane-wave PAW DFT in our DFT code. rev-vdW-DF2 made the structures and vibrations, from starts that learned potentials proposed, and r²SCAN+rVV10, optB88-vdW and RPBE are single points on those structures. optB88-vdW is close kin to rev-vdW-DF2, so their agreement shows little, and RPBE has no dispersion, so it binds large fragments too weakly. A star marks what is adsorbed. Each fragment is alone in its cell on a clean face, where a film that grows is crowded and rough. Energies are electronic, with no zero-point energy unless they say so. The slab is Al48Cu24, with its lowest 30 atoms held, in a cell of 1.41 nm² by 22.5 Å, with a dipole correction. Its k-mesh is 2×2 shifted for structures and 3×3 shifted for energies, which are extrapolated from a Gaussian smearing of 0.2 eV. Each energy had a search for lower electronic states. rev-vdW-DF2's also tested for a magnet, and the other methods have spin only where it found one. Wavenumbers are with the slab held still, so by the reduced mass the stretch of a bond to one of its atoms is too low, by up to about half where that atom is much the lighter. Reactants and products are each at their lowest found, and apart, from runs that aren't among those timed here. Free molecules and solids were relaxed in rev-vdW-DF2 too, in cells and meshes of their own, and each method has one cutoff for them and the slab. Atoms count as bonded within 1.22 times the sum of their covalent radii plus 0.1 Å, and hollows of different stacking aren't told apart.", "search": "The learned potential PET-MAD began 18 scans and 40 guesses with the bonds half made, and refined the lowest, which it also tried at 24 other places. Another learned potential climbed from 32 copies of the lowest tops. DFT tried 4 of the lowest paths, and a lower one may exist. Moves between sites and conformers are taken to be faster than the step. One calculator jumped between all these structures, which is the likely cause of any warning on its trajectory's energy.", "known_errors": ["Against 15 barriers of small molecules on Ru, Rh, Ir and NiAl, derived from measurements (three are those of functionals that match molecular beams, one of them RPBE), the mean absolute error was 0.41 eV (46% of the mean size) in rev-vdW-DF2, 0.50 (55%) in r²SCAN+rVV10, 0.35 (39%) in optB88-vdW and 0.16 (18%) in RPBE. On average rev-vdW-DF2 put the 7 from the gas 0.56 eV (77%) too low, the 5 splittings on the surface 0.29 eV (31%) too low and the 3 recombinations 0.28 eV (22%) too high. In rev-vdW-DF2, 29 differences between them of over 0.2 eV (0.87 on average) were 58% off, and 86% had the right sign. So rev-vdW-DF2 missed our pass mark (0.2 eV and 25%, with differences under 50% off and 85% right in sign). RPBE met it. Trends between faces are barely tested. No measured case had a halogen, a precursor or a large ligand, or was on Mo or a silicide.", "A random 162 steps were searched again on PET-MAD alone, about three times as hard and from another seed. In rev-vdW-DF2 its top was over 0.1 eV lower (about 14% of a typical barrier) in 24, and that much higher in 11. Only 10 of the lower ones were converged saddles that lead to the products, and those were at most 0.5 eV lower.", "As a test of the program alone, VASP made r²SCAN+rVV10 single points on the same structures for 1099 steps of smaller fragments without spin. Its barriers differed from our DFT code's by a mean 0.004 eV (0.6% of their mean size), and by at most 0.03."], "outcome": "The top is a saddle that was converged on DFT's forces, with a negative curvature along its mode. DFT relaxations from its two sides gave the structures before and after it. Those could stop at 0.05 eV/Å, so either may be a shelf and no true minimum.", "top_above_the_reactants_eV": {"rev-vdW-DF2": 0.98, "r²SCAN+rVV10": 1.12, "optB88-vdW": 0.99, "RPBE": 1.12, "range": "0.14 eV, 13% of their mean size (0.14 eV without RPBE)"}, "top_above_the_free_molecule_eV": {"rev-vdW-DF2": -0.08, "r²SCAN+rVV10": -0.11, "optB88-vdW": -0.07, "RPBE": 0.56, "range": "0.67 eV, 327% of their mean size (0.04 eV without RPBE)", "signs": "differ, but only by RPBE's"}, "reaction_energy_eV": {"rev-vdW-DF2": -0.27, "r²SCAN+rVV10": -0.44, "optB88-vdW": -0.31, "RPBE": -0.14, "range": "0.30 eV, 103% of their mean size (0.17 eV without RPBE)", "signs": "agree"}, "rates": {"about": "By transition-state theory, at kT/h over the highest in free energy of the top and the two sides, with no tunnelling, diffusion or count of equivalent paths. Where two fragments meet, a constant is per site, and is to be multiplied by both coverages. The adsorbate's atoms vibrate harmonically on a rigid slab, with imaginary modes and those under 50 cm⁻¹ raised to that, which understates the entropy of what is loosely bound.", "°C": [200, 300, 400], "forward": {"rev-vdW-DF2_zero_point_change_to_the_top_eV": -0.25, "rev-vdW-DF2_prefactor_over_the_top_at_300_°C_per_s": "3.3e+12", "log10_rate_constant_per_s": {"rev-vdW-DF2": [4.6, 6.0, 7.1], "r²SCAN+rVV10": [3.2, 4.9, 6.1], "optB88-vdW": [4.5, 6.0, 7.0], "RPBE": [3.1, 4.8, 6.0], "range": [1.5, 1.2, 1.1], "range_without_RPBE": [1.4, 1.1, 1.0]}}, "backward": {"rev-vdW-DF2_zero_point_change_to_the_top_eV": -0.09, "rev-vdW-DF2_prefactor_over_the_top_at_300_°C_per_s": "1.8e+13", "log10_rate_constant_per_s": {"rev-vdW-DF2": [0.8, 3.0, 4.6], "r²SCAN+rVV10": [-2.5, 0.4, 2.3], "optB88-vdW": [0.3, 2.6, 4.3], "RPBE": [0.7, 2.9, 4.5], "range": [3.3, 2.6, 2.3], "range_without_RPBE": [3.3, 2.6, 2.3]}}, "from_the_gas": {"about": "Of an ideal gas that is trapped at every collision, and then either leaves or takes this step, on 15 sites a nm².", "collisions_per_site_and_s_at_10_Pa": [14000.0, 13000.0, 12000.0], "log10_chance_per_collision": {"rev-vdW-DF2": [-1.4, -1.7, -1.8], "r²SCAN+rVV10": [-1.0, -1.4, -1.6], "optB88-vdW": [-1.4, -1.7, -1.9], "RPBE": [-8.1, -7.3, -6.6], "range": [7.1, 5.9, 5.0], "range_without_RPBE": [0.4, 0.3, 0.3]}}}, "in_rev-vdW-DF2": {"apart": {"CH3NH2*": "N to 1 Al", "CH3NH*": "N to 1 Al and 1 Cu", "H*": "H to 1 Al and 1 Cu"}, "along_the_path": {"before": {"eV_against_the_top_on_the_structures_mesh": -0.99, "parting_N5–H7_Å": 1.04, "bonded": "N to 1 Al"}, "top": {"eV_against_the_top_on_the_structures_mesh": 0.0, "parting_N5–H7_Å": 1.65, "bonded": "N to 1 Al; H to 1 Cu"}, "after": {"eV_against_the_top_on_the_structures_mesh": -0.84, "parting_N5–H7_Å": 3.36, "bonded": "N to 1 Al and 1 Cu; H to 1 Al and 1 Cu"}}, "at_the_top": {"bonds_to_the_slab_Å": {"N5–Al(s)": [1.89], "H7–Cu(s)": [1.75]}, "own_bonds_Å": {"C1–H2": 1.1, "C1–H3": 1.1, "C1–H4": 1.11, "C1–N5": 1.47, "N5–H6": 1.02}, "bader_charge_e": -0.7, "bader_charges_e": {"C1": 0.32, "H2": 0.01, "H3": 0.0, "H4": 0.0, "N5": -1.31, "H6": 0.35, "H7": -0.06}, "work_function_eV": {"clean": 4.6, "with_it": 4.25}, "d_band_centre_of_the_bonded_atoms_when_clean_eV": -3.3, "largest_move_of_a_slab_atom_Å": 0.58, "wavenumbers_cm-1": "855i 70 103 117 229 295 476 544 742 866 1026 1029 1089 1299 1397 1430 1440 2888 2958 2993 3368", "structure_Å": "C1 0.00 0.00 2.53; H2 -0.30 -0.45 3.49; H3 -0.77 0.73 2.24; H4 0.95 0.55 2.69; N5 0.15 -1.01 1.48; H6 0.56 -1.87 1.85; H7 1.48 -0.59 0.60; Al(s) -1.06 -1.24 0.04; Cu(s) 2.87 0.07 -0.24"}}, "notes": ["No barrier was sought between the gas and its adsorbed state."], "run_times": ["a search for a fragment's poses with the learned potential PET-MAD (79 atoms): 148 s on 16 vCPUs (AMD EPYC).", "a search for a step's saddles with the learned potential PET-MAD (79 atoms): 1,204 s on 16 vCPUs (Intel Xeon).", "rev-vdW-DF2 search for a saddle and its ends in our DFT code, with the learned potential PET-MAD choosing the steps, 2 runs (79 atoms): 1,365 to 1,393 s each on 16 vCPUs (Intel Xeon).", "rev-vdW-DF2 relaxation of a slab in our DFT code (72 atoms): 53 s on 16 vCPUs (Intel Xeon).", "rev-vdW-DF2 single point on a slab in our DFT code, with a search for lower electronic states, 3 runs (72 to 79 atoms): 18 to 276 s each on 16 vCPUs (AMD EPYC, Intel Xeon).", "r²SCAN+rVV10 single point on a slab in our DFT code, with a search for lower electronic states, 2 runs (72 to 79 atoms): 152 to 174 s each on 16 vCPUs (AMD EPYC, Intel Xeon).", "optB88-vdW single point on a slab in our DFT code, with a search for lower electronic states, 2 runs (72 to 79 atoms): 28 to 42 s each on 16 vCPUs (AMD EPYC).", "RPBE single point on a slab in our DFT code, with a search for lower electronic states, 2 runs (72 to 79 atoms): 21 to 42 s each on 16 vCPUs (AMD EPYC).", "searches for saddles and their ends with a learned potential, and not DFT (79 atoms): 17 s on one shared H100.", "rev-vdW-DF2 force constants of an adsorbate by finite differences in our DFT code, 2 runs (79 atoms): 430 to 720 s each on 16 vCPUs (AMD EPYC, Intel Xeon)."]}